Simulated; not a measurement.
{"material": "Y(0001) on Pd₂Si(11−21) (Fe₂P structure)", "family": "metal films on ceramics with which they would react", "design": {"metal": "Y(0001)", "substrate": "Pd2Si(11-21)"}, "interface": "Y(0001) on Pd₂Si(11−21) (Fe₂P structure)", "metal_structure": "hcp", "model": "A clean film on a clean face, at 0 K. It is strained to a common cell with at least six of its atoms to a layer, and never to a smaller one or a multiple of that, even where the two lattices match, so it usually meets the face at many different sites. The work of adhesion is the work to part them, or twice the metal's surface energy if that is less. The contact angle follows from it by the Young–Dupré equation.", "method": "r²SCAN+rVV10 with PAW at 450 eV, in the DFT code. The learned potential PET-MAD searched for the face's reconstruction and the film's placing, and DFT relaxed the lowest that it found, with the ceramic's lower half held and the film's outer layers rigid. There is no dipole correction. Each material's crystal and surface energy, and an insulator's band edges, were calculated once beforehand, and aren't among this design's timed runs.", "check_against_measurements": {"summary": "This method failed its check. On 45 pairs that would react, changes in the work of adhesion were 1.3 J/m² from those of liquid drops, mostly read at second hand, where 0.45 was allowed and predicting none gives 0.94. Under half of the large changes had the right sign. The drops' works were divided by 0.78, for temperature. A real drop lies on the products of its reaction, while this film lies on the unreacted crystal. The angle was not scored, and the height and any barrier are unchecked.", "properties": {}}, "known_limit": "The work to part is the strained film's, while the metal's surface energy is the unstrained one. The contact angle, the cap on the work of adhesion and any interface energy therefore mix the two, and may be biased where the strain changes the film's area by over 5%, as it does in this cell. The size of that bias wasn't calculated.", "warnings": ["To fit the cell, the film is strained by over 7% in one direction, far more than a thick film would hold. The work to part is that strained film's, while the metal's surface energy, which sets the contact angle and caps the work of adhesion, is the unstrained one."], "work_of_adhesion_J_per_m2": 2.42, "work_to_part_J_per_m2": 3.28, "work_to_part_before_sides_relax_J_per_m2": 3.61, "work_to_part_by_PET_MAD_J_per_m2": 2.84, "given_back_as_sides_relax_J_per_m2": {"film": 0.11, "ceramic": 0.22}, "contact_angle_degrees": 0, "metal_surface_energy_J_per_m2": 1.21, "ceramic_surface_energy_mean_of_both_faces_J_per_m2": 1.76, "first_layer_above_highest_ceramic_atom_angstrom": 2.04, "first_layer_to_nearest_ceramic_atom": {"Y–Si": {"least_angstrom": 2.84, "mean_angstrom": 2.96, "film_atoms": 10, "film_atoms_near_the_least": 10, "near_means_within_angstrom": 0.35}, "Y–Pd": {"least_angstrom": 2.73, "mean_angstrom": 2.89, "film_atoms": 10, "film_atoms_near_the_least": 10, "near_means_within_angstrom": 0.35}}, "in_the_top_angstrom_of_a_cell_of_the_bare_face": "3 Si and 6 Pd", "area_angstrom2": 106.2, "film_principal_strains": [0.0041, -0.0912], "angle_as_laid_between_film_shortest_in_plane_bond_and_face_shortest_repeat_degrees": 0.0, "k_mesh": [4, 2, 1], "crystals": ["Pd₂Si is indexed in P-62m, with a = 6.460 Å, c = 3.479 Å, as DFT relaxed it. It started from the Crystallography Open Database's entry 9017376, which PET-MAD relaxed first."], "structure_relaxed_by_PET_MAD": {"cell_angstrom": [[-1.195, 7.239, 0.0], [-14.675, 0.0, 0.0], [0.0, 0.0, 30.131]], "elements": ["Si", "Si", "Pd", "Pd", "Pd", "Pd", "Pd", "Pd", "Pd", "Pd", "Pd", "Pd", "Pd", "Pd", "Si", "Si", "Si", "Si", "Si", "Si", "Pd", "Pd", "Pd", "Pd", "Pd", "Pd", "Pd", "Pd", "Pd", "Pd", "Pd", "Pd", "Si", "Si", "Si", "Si", "Si", "Si", "Pd", "Pd", "Pd", "Pd", "Pd", "Pd", "Pd", "Pd", "Pd", "Pd", "Pd", "Pd", "Si", "Si", "Si", "Si", "Si", "Si", "Pd", "Pd", "Pd", "Pd", "Pd", "Pd", "Pd", "Pd", "Pd", "Pd", "Pd", "Pd", "Si", "Si", "Si", "Si", "Y", "Y", "Y", "Y", "Y", "Y", "Y", "Y", "Y", "Y", "Y", "Y", "Y", "Y", "Y", "Y", "Y", "Y", "Y", "Y", "Y", "Y", "Y", "Y", "Y", "Y", "Y", "Y", "Y", "Y", "Y", "Y", "Y", "Y", "Y", "Y", "Y", "Y", "Y", "Y"], "positions_angstrom": [[-2.716, 5.429, 5.525], [-10.053, 5.429, 5.525], [-1.208, 7.215, 5.5], [-8.545, 7.215, 5.5], [-5.595, 2.074, 5.972], [-12.932, 2.074, 5.972], [-5.034, 4.941, 5.963], [-12.371, 4.941, 5.963], [-2.824, 3.063, 5.966], [-10.161, 3.063, 5.966], [-2.591, 0.247, 6.527], [-9.928, 0.247, 6.527], [-7.85, 4.726, 6.533], [-15.187, 4.726, 6.533], [-0.731, 2.037, 6.469], [-8.068, 2.037, 6.469], [-6.381, 6.849, 6.421], [-13.719, 6.849, 6.421], [-4.485, 3.353, 7.716], [-11.822, 3.353, 7.716], [-2.925, 5.198, 7.933], [-10.262, 5.198, 7.933], [-7.305, 0.107, 8.315], [-14.642, 0.107, 8.315], [-6.812, 2.895, 8.343], [-14.149, 2.895, 8.343], [-4.584, 0.98, 8.31], [-11.921, 0.98, 8.31], [-2.254, 2.586, 8.727], [-9.591, 2.586, 8.727], [-5.613, 5.437, 8.727], [-12.95, 5.437, 8.727], [-3.669, 7.206, 8.978], [-11.006, 7.206, 8.978], [-0.825, 4.793, 8.978], [-8.162, 4.793, 8.978], [-6.202, 1.42, 10.195], [-13.545, 1.377, 10.129], [-4.608, 3.282, 10.112], [-11.937, 3.239, 10.248], [-2.71, 5.243, 10.803], [-10.0, 5.215, 10.723], [-1.192, 0.819, 10.812], [-8.476, 0.842, 10.8], [-7.412, 6.294, 10.743], [-14.758, 6.234, 10.709], [-7.354, 3.411, 11.183], [-14.698, 3.406, 11.164], [-4.007, 0.76, 11.176], [-11.237, 0.589, 10.993], [-5.185, 5.484, 11.194], [-12.619, 5.269, 11.318], [-2.503, 2.817, 11.265], [-9.854, 2.779, 11.428], [-1.595, 6.422, 12.672], [-8.846, 6.668, 12.765], [-5.908, 1.206, 13.444], [-13.441, 1.148, 12.572], [-4.78, 3.704, 12.785], [-12.006, 3.526, 13.188], [-4.002, 6.366, 13.225], [-11.248, 6.278, 13.032], [-1.939, 4.043, 13.392], [-9.223, 4.305, 13.298], [-6.68, 5.701, 13.406], [-14.105, 5.68, 13.445], [-1.201, 1.243, 13.685], [-8.744, 1.507, 13.526], [-7.041, 3.34, 13.722], [-14.35, 3.175, 13.702], [-3.498, 1.76, 13.452], [-11.184, 1.146, 13.484], [-3.335, 13.327, 15.729], [-2.797, 9.78, 16.084], [-5.371, 7.371, 15.74], [-5.962, 11.078, 15.631], [-8.512, 8.92, 16.121], [-11.177, 6.868, 15.817], [-9.167, 12.53, 15.943], [-11.689, 10.354, 15.699], [-14.37, 8.341, 15.648], [-14.834, 11.908, 16.08], [-1.689, 8.039, 18.832], [-2.309, 11.711, 18.891], [-4.924, 9.478, 18.782], [-5.439, 13.088, 18.709], [-8.02, 10.976, 18.876], [-10.614, 8.775, 18.837], [-7.42, 7.288, 18.902], [-11.252, 12.388, 18.772], [-13.795, 10.199, 18.802], [-13.207, 6.669, 18.839], [-3.451, 13.353, 21.789], [-2.854, 9.733, 21.789], [-5.431, 7.562, 21.789], [-6.028, 11.181, 21.789], [-8.604, 9.009, 21.789], [-11.181, 6.838, 21.789], [-9.202, 12.629, 21.789], [-11.778, 10.457, 21.789], [-14.355, 8.286, 21.789], [-14.952, 11.905, 21.789], [-1.597, 8.044, 24.632], [-2.194, 11.664, 24.632], [-4.771, 9.492, 24.632], [-5.368, 13.112, 24.632], [-7.945, 10.94, 24.632], [-10.521, 8.768, 24.632], [-7.347, 7.32, 24.632], [-11.119, 12.388, 24.632], [-13.695, 10.216, 24.632], [-13.098, 6.596, 24.632]]}, "structure_relaxed_by_DFT": {"cell_angstrom": [[-1.195, 7.239, 0.0], [-14.675, 0.0, 0.0], [0.0, 0.0, 30.131]], "elements": ["Si", "Si", "Pd", "Pd", "Pd", "Pd", "Pd", "Pd", "Pd", "Pd", "Pd", "Pd", "Pd", "Pd", "Si", "Si", "Si", "Si", "Si", "Si", "Pd", "Pd", "Pd", "Pd", "Pd", "Pd", "Pd", "Pd", "Pd", "Pd", "Pd", "Pd", "Si", "Si", "Si", "Si", "Si", "Si", "Pd", "Pd", "Pd", "Pd", "Pd", "Pd", "Pd", "Pd", "Pd", "Pd", "Pd", "Pd", "Si", "Si", "Si", "Si", "Si", "Si", "Pd", "Pd", "Pd", "Pd", "Pd", "Pd", "Pd", "Pd", "Pd", "Pd", "Pd", "Pd", "Si", "Si", "Si", "Si", "Y", "Y", "Y", "Y", "Y", "Y", "Y", "Y", "Y", "Y", "Y", "Y", "Y", "Y", "Y", "Y", "Y", "Y", "Y", "Y", "Y", "Y", "Y", "Y", "Y", "Y", "Y", "Y", "Y", "Y", "Y", "Y", "Y", "Y", "Y", "Y", "Y", "Y", "Y", "Y"], "positions_angstrom": [[-2.716, 5.429, 5.525], [-10.053, 5.429, 5.525], [-1.208, 7.215, 5.5], [-8.545, 7.215, 5.5], [-5.595, 2.074, 5.972], [-12.932, 2.074, 5.972], [-5.034, 4.941, 5.963], [-12.371, 4.941, 5.963], [-2.824, 3.063, 5.966], [-10.161, 3.063, 5.966], [-2.591, 0.247, 6.527], [-9.928, 0.247, 6.527], [-7.85, 4.726, 6.533], [-15.187, 4.726, 6.533], [-0.731, 2.037, 6.469], [-8.068, 2.037, 6.469], [-6.381, 6.849, 6.421], [-13.719, 6.849, 6.421], [-4.485, 3.353, 7.716], [-11.822, 3.353, 7.716], [-2.925, 5.198, 7.933], [-10.262, 5.198, 7.933], [-7.305, 0.107, 8.315], [-14.642, 0.107, 8.315], [-6.812, 2.895, 8.343], [-14.149, 2.895, 8.343], [-4.584, 0.98, 8.31], [-11.921, 0.98, 8.31], [-2.254, 2.586, 8.727], [-9.591, 2.586, 8.727], [-5.613, 5.437, 8.727], [-12.95, 5.437, 8.727], [-3.669, 7.206, 8.978], [-11.006, 7.206, 8.978], [-0.825, 4.793, 8.978], [-8.162, 4.793, 8.978], [-6.202, 1.416, 10.187], [-13.536, 1.389, 10.109], [-4.597, 3.274, 10.118], [-11.924, 3.248, 10.234], [-2.702, 5.256, 10.808], [-9.94, 5.181, 10.718], [-1.162, 0.852, 10.783], [-8.472, 0.854, 10.788], [-7.407, 6.304, 10.75], [-14.764, 6.254, 10.699], [-7.335, 3.414, 11.174], [-14.685, 3.446, 11.125], [-3.966, 0.723, 11.101], [-11.231, 0.59, 10.962], [-5.186, 5.484, 11.142], [-12.63, 5.276, 11.258], [-2.462, 2.844, 11.231], [-9.821, 2.804, 11.376], [-1.556, 6.483, 12.658], [-8.848, 6.671, 12.783], [-5.942, 1.265, 13.152], [-13.437, 1.203, 12.538], [-4.73, 3.778, 12.784], [-11.991, 3.554, 13.168], [-3.989, 6.412, 13.164], [-11.254, 6.298, 12.95], [-1.872, 4.122, 13.345], [-9.201, 4.323, 13.282], [-6.659, 5.739, 13.382], [-14.076, 5.707, 13.421], [-1.23, 1.3, 13.609], [-8.761, 1.515, 13.485], [-7.026, 3.372, 13.711], [-14.33, 3.211, 13.67], [-3.51, 1.806, 13.332], [-11.184, 1.174, 13.417], [-3.296, 13.372, 15.63], [-2.797, 9.803, 16.004], [-5.345, 7.368, 15.569], [-5.957, 11.121, 15.552], [-8.419, 8.848, 15.992], [-11.182, 6.838, 15.679], [-9.128, 12.477, 15.887], [-11.638, 10.292, 15.61], [-14.374, 8.409, 15.557], [-14.799, 11.874, 16.023], [-1.768, 8.039, 18.776], [-2.363, 11.666, 18.829], [-5.014, 9.428, 18.628], [-5.481, 13.049, 18.556], [-8.087, 10.92, 18.82], [-10.629, 8.739, 18.726], [-7.458, 7.21, 18.801], [-11.337, 12.371, 18.647], [-13.835, 10.176, 18.742], [-13.282, 6.676, 18.722], [-3.47, 13.306, 21.656], [-2.873, 9.686, 21.656], [-5.45, 7.514, 21.656], [-6.047, 11.134, 21.656], [-8.623, 8.962, 21.656], [-11.2, 6.79, 21.656], [-9.221, 12.582, 21.656], [-11.797, 10.41, 21.656], [-14.374, 8.238, 21.656], [-14.971, 11.858, 21.656], [-1.616, 7.997, 24.498], [-2.213, 11.616, 24.498], [-4.79, 9.444, 24.498], [-5.387, 13.064, 24.498], [-7.964, 10.892, 24.498], [-10.54, 8.721, 24.498], [-7.366, 7.273, 24.498], [-11.138, 12.34, 24.498], [-13.714, 10.168, 24.498], [-13.117, 6.549, 24.498]]}, "work_of_adhesion_is_capped": "The calculated work to part is larger than the metal's own work of cohesion, so the work of adhesion is the latter. The work to part is the interface's, and a margin of under about 0.1 J/m² doesn't settle which would break first.", "notes_on_the_results": {"warnings": ["The ceramic's top, from which the height is taken, is at its highest Si, and 0.23 Å above the bare face's. Of the atoms in its outer 1 Å, 2 of 6 Si have risen by 0.19 to 0.23 Å, 7 of 12 Pd have risen by 0.10 to 0.54 Å, 1 of 6 Si has sunk by 0.13 Å and 1 of 12 Pd has sunk by 0.28 Å. The rest have kept their heights within 0.1 Å.", "By PET-MAD's energies of known phases, these two would react, by 0.60 eV an atom. This is their contact before any new phase has grown."]}, "run_times": ["search of a film's placings with PET-MAD (112 atoms): 83 s on 16 vCPUs (AMD EPYC).", "r²SCAN+rVV10 relaxation of a slab, 5 runs (40 to 112 atoms): 35 to 558 s each on 16 vCPUs (AMD EPYC, Intel Xeon)."]}